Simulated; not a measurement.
{"formula": "Na2HoYSe4", "space_group": "P2/m", "property": "refractive index and optical absorption", "method": {"name": "r²SCAN+rVV10 by independent particles, moved to HSE06's gap, without excitons, local fields, phonons or spin–orbit coupling", "program": "our DFT code", "known_error": "We have no test with 4f electrons held in the core, and in our tests on 54 other crystals with direct gaps over 1.2 eV, it missed the refractive index measured below the gap by 3% on average."}, "notes": ["The 4f electrons of Ho are held in the core, so every transition from or to them is missing, and the real crystal can absorb light below these onsets.", "The onsets share the error of HSE06's gap. In our tests on six semiconductors with 4f electrons in the core, HSE06's gap was narrower than the measured one, mostly an edge of absorption, by 0.35 eV on average and by up to 0.6.", "The remaining notes are on the crystal's structure and ground state.", "Ho is calculated as trivalent, with its 4f electrons held in the core, so their moment and levels are left out. Its PAW file is pslibrary's, regenerated with an added f projector that was set by agreement with VASP.", "The gap in r²SCAN+rVV10 is usually too narrow, but the 4f levels that are left out, above all Pr's and Tb's, can really lie inside a wide gap, and make the real one narrower still."], "structure": {"cell": {"a": 7.099, "b": 4.099, "c": 7.261, "beta": 109.02}, "sites": [["Na", "1a", 0, 0, 0], ["Na", "1e", 0.5, 0.5, 0], ["Ho", "1f", 0, 0.5, 0.5], ["Y", "1g", 0.5, 0, 0.5], ["Se", "2m", 0.2425, 0, 0.732], ["Se", "2n", 0.2542, 0.5, 0.2672]], "relaxed_in": "r²SCAN+rVV10", "starting_structure": "a calculated one from the Alexandria database"}, "values": {"refractive_index_at_long_wavelengths": 2.36, "electronic_permittivity": 5.57, "refractive_index_at_589_nm": 2.51, "refractive_index_at_589_nm_by_polarisation": {"perpendicular to the ab plane": 2.4, "along b": 2.57, "along a": 2.57}, "birefringence_at_long_wavelengths": 0.126, "birefringence_at_589_nm": 0.171, "abbe_number": null, "onset_of_direct_absorption_at_1_per_μm_eV": 3.62, "onset_above_band_gap_eV": 0.97, "onset_of_direct_absorption_at_10_per_μm_eV": 3.68, "direct_absorption_at_589_nm_per_μm": 0, "efficiency_of_an_ideal_solar_cell_0.5_μm_thick_by_direct_absorption_percent": 0.6}, "ground_state": {"method": "r²SCAN+rVV10", "program": "our DFT code", "energy_above_hull_meV_per_atom": 0, "magnetic_order_without_4f_moments": "none"}, "notes_on_the_results": {"notes": ["Every transition is moved up by 0.45 eV, which makes the least direct gap 2.66 eV, as in HSE06. That is also its band gap, to within 0.02 eV.", "The transition across r²SCAN+rVV10's least direct gap, at Γ, is forbidden or nearly so: its Kane energy 2|p|²/m is under 0.01 eV. The first transition at that point whose mean Kane energy is 1 eV or more lies 0.98 eV higher.", "Direct absorption that is under 1 per μm, but can still matter in a thick piece, begins at the least direct gap of 2.66 eV.", "The polarisations' onsets lie close together: their spread, from where one reaches 1 per μm to where all do, is 0.04 eV.", "Up to 10 eV, the mean ε₂, smoothed by 0.1 eV, has peaks of 12 at 4.0 eV and 9.6 at 6.6 eV.", "The mean index rises by 0.1333 from 656 to 486 nm, for an Abbe number of 11.4, which doesn't count, since the crystal absorbs at or near those wavelengths.", "Sunlight (AM1.5G) offers 4.5 mA/cm² above the band gap of 2.65 eV, of which a film 500 nm thick on a mirror, with no reflection at its front, absorbs 0.3. With only the radiative loss of a perfect absorber with that gap, a film's efficiency would be 0.6%."]}, "run_times": {"this_property": ["Our DFT code, HSE06 single point with band energies (8 atoms, 54 k-points, bands at 3 k-points): 58 s on 16 vCPUs (Intel Xeon).", "Our DFT code, r²SCAN+rVV10 single point with independent-particle optics (8 atoms, 80 k-points, 99 bands, k·p interpolation between the k-points): 91 s on 4 vCPUs (Intel Xeon).", "Our DFT code, r²SCAN+rVV10 single point with independent-particle optics (8 atoms, 80 k-points, 1 k-point for the optics, 25 empty bands): 30 s on 4 vCPUs (Intel Xeon).", "Together these used 24 vCPU-minutes."]}}